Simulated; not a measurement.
{"formula": "Rb2CdH4", "space_group": "Pnma", "property": "relaxed structure and formation energy", "method": {"name": "r²SCAN", "program": "dft", "known_error": "On compounds other than oxides and halides in our tests, it missed measured formation enthalpies by 0.06 eV per atom and volumes by 1.6% on average. Its competing phases and elements may have used any of our builds. Put on one zero, their energies agreed within 0.13 meV per atom in nine of ten, but about one magnetic run in fifty ended in another state."}, "notes": ["A learned potential took the relaxation's first steps, and DFT finished it. No distortion of lower symmetry was looked for, except any that an order of spins or orbitals brings, so the crystal may be unstable against one.", "The hull is built from a list of measured and predicted phases of these elements, in the same method. Most of those were relaxed by a learned potential and then loosely by DFT, which in a few left the potential's cell as it was.", "The formation energy leaves out zero-point energy, which matters with so much hydrogen.", "A label such as Rb1 counts that element's sites, in the structure's order.", "The formation energy is relative to bcc Rb, hcp Cd and H₂ molecules.", "Our list of phases has no other structure of this formula, so none was compared.", "The gap in r²SCAN is typically 20 to 30% too narrow, by our tests."], "structure": {"cell": {"a": 8.321, "b": 6.248, "c": 11.015}, "sites": [["Rb", "4c", 0.0155, 0.25, 0.1899], ["Rb", "4c", 0.3381, 0.25, 0.9084], ["Cd", "4c", 0.2646, 0.25, 0.5811], ["H", "4c", 0.193, 0.25, 0.4232], ["H", "4c", 0.4828, 0.25, 0.59], ["H", "8d", 0.1835, 0.0106, 0.6538]], "relaxed_in": "r²SCAN", "before_relaxation": {"source": "a guess, made by putting other elements into another crystal's structure, and relaxing or resizing it with learned potentials", "space_group": "Pnma", "cell": {"a": 8.319, "b": 6.223, "c": 10.954}, "sites": [["Rb", "4c", 0.0148, 0.25, 0.1874], ["Rb", "4c", 0.3389, 0.25, 0.9123], ["Cd", "4c", 0.2635, 0.25, 0.5846], ["H", "4c", 0.1845, 0.25, 0.4268], ["H", "4c", 0.4813, 0.25, 0.5907], ["H", "8d", 0.1838, 0.0087, 0.658]]}}, "values": {"formation_energy_eV_per_atom": -0.239, "energy_above_hull_meV_per_atom": 0, "cohesive_energy_eV_per_atom": 1.94, "band_gap_eV": 4.34, "gap_is_direct": false, "least_direct_gap_eV": 4.38, "density_g_per_cm3": 3.33, "volume_Å3_per_atom": 20.45, "magnetic_order": "none", "dimensions_of_bonding": 3, "is_polar": false, "nearest_neighbours_Å": {"Cd–H": 1.82, "Rb–H": 2.89}, "neighbours": {"Rb1": "9 H at 2.89 to 3.31 Å", "Rb2": "10 H at 2.96 to 3.49 Å", "Cd": "4 H (1 at 1.82, 2 at 1.83 and 1 at 1.84 Å) [CdH₄ tetrahedron]", "H1": "1 Cd at 1.84 Å and 5 Rb (2 at 2.96, 2 at 3.14 and 1 at 3.49 Å)", "H2": "1 Cd at 1.82 Å and 4 Rb (1 at 2.96, 1 at 3.10 and 2 at 3.31 Å)", "H3": "1 Cd at 1.83 Å and 5 Rb at 2.89 to 3.43 Å"}, "shortest_distances_of_other_pairs_Å": {"Rb–Cd": 3.55}, "lowest_mixture_of_other_formulas": [{"formula": "Rb3CdH5", "space_group": "I4/mcm", "share_of_atoms": 0.846, "formation_energy_eV_per_atom": -0.248, "structure_is_by_analogy": true}, {"formula": "H2", "share_of_atoms": 0.102}, {"formula": "RbCd13", "space_group": "Fm-3c", "share_of_atoms": 0.053, "formation_energy_eV_per_atom": -0.089, "structure_is_from": "the Materials Project"}], "energy_above_that_mixture_meV_per_atom": -25}, "notes_on_the_results": {"notes": ["The relaxed crystal is itself among the listed phases, one built by analogy with a form of Rb₂ZnH₄.", "No moments survive from a start with parallel spins.", "The band gap is indirect, from a point near k = (0, 0.21, 0) to a point near k = (0, 0.33, 0). At their nearest, the two edges' k-points lie 0.13 Å⁻¹ apart. The least direct gap lies at a point near k = (0, 0.33, 0). Here k is in the reciprocal axes of the conventional cell."]}, "run_times": {"relaxation_and_ground_state": ["The learned potential PET-MAD, first guess at the structure, which DFT may not use (28 atoms): 13 s on 4 vCPUs (AMD EPYC).", "r²SCAN single point (28 atoms, 24 k-points, spin-polarised): 26 s on 4 vCPUs (Intel Xeon).", "r²SCAN single point (28 atoms, 72 k-points): 15 s on 16 vCPUs (Intel Xeon).", "r²SCAN relaxation (28 atoms, 24 k-points, 5 steps): 13 s on 16 vCPUs (Intel Xeon).", "r²SCAN single point with band energies, 2 runs (28 atoms, 16 k-points): 16 s (bands at 32 k-points) and 18 s (bands at 43 k-points) on 16 vCPUs (Intel Xeon).", "Together these used 19 vCPU-minutes."]}}